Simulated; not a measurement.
{"formula": "RbPdTeO6", "space_group": "P312", "property": "magnetic ground state among collinear orders", "method": {"name": "r²SCAN", "program": "dft", "known_error": "On oxides and halides that come out as metals without a U in our tests, it told rightly whether a magnet has a net moment or is an antiferromagnet in 25 of 44, and gave moments to 32 of 38 that have no magnetic order. Its competing phases and elements may have used any of our builds. Put on one zero, their energies agreed within 0.13 meV per atom in nine of ten, but about one magnetic run in fifty ended in another state."}, "notes": ["The moments are spins alone, and a site's is that within a sphere whose radius is about 0.4 of its atom's shortest bond.", "The values with spin–orbit coupling rest on a further run, with no atom moved and the spins started along c. All the others leave it out.", "Without a U, r²SCAN can turn an insulating oxide or halide with moments into a metal.", "r²SCAN can give a metal moments that are too large, or that the real one lacks, and can choose the wrong order."], "caution": "Some of these results are doubtful; see the notes after them.", "values": {"magnetic_order": "ferromagnetic", "kind_of_order_is_decided_in_this_method": false, "net_moment_μB_per_formula_unit": 1.0, "magnetisation_T": 0.078, "site_moments_μB": {"Pd": 0.24, "O": 0.11}, "spin_polarisation_at_fermi_level_percent": -99, "whole_band_gap_of_the_insulating_spin_eV": 2.26, "with_spin_orbit": {"sizes_of_spin_moments_μB": {"Pd": 0.24}, "net_spin_moment_μB_per_formula_unit": 1.0}, "without_it_on_the_same_k_points": {"sizes_of_spin_moments_μB": {"Pd": 0.24}, "net_spin_moment_μB_per_formula_unit": 1.0}, "list_of_orders": [{"order": "parallel spins", "energy_meV_per_magnetic_atom": 0}, {"order": "spins opposed in none of the Pd–Pd pairs at 5.18 Å and all at 6.44 Å", "energy_meV_per_magnetic_atom": 0.4}, {"order": "spins opposed in 1/3 of the Pd–Pd pairs at 5.18 Å and all at 6.44 Å", "energy_meV_per_magnetic_atom": 22}, {"order": "spins opposed in 2/3 of the Pd–Pd pairs at 5.18 Å and all at 6.44 Å", "energy_meV_per_magnetic_atom": 36}]}, "structure": {"cell": {"a": 5.177, "c": 6.441}, "sites": [["Rb", "1a", 0, 0, 0], ["Pd", "1d", "1/3", "2/3", 0.5], ["Te", "1f", "2/3", "1/3", 0.5], ["O", "6l", 0.3798, 0.0057, 0.67]], "relaxed_in": "r²SCAN", "starting_structure": "a calculated one from the Alexandria database"}, "ground_state": {"method": "r²SCAN", "program": "dft", "energy_above_hull_meV_per_atom": 85}, "notes_on_the_results": {"notes": ["By their coarse meshes of k-points, the list's energies can be several meV off.", "The polarisation is averaged over about 0.1 eV, and is negative since it favours the minority spin.", "The magnetic order is undecided, since the lowest states are too close to rank with confidence. One of them has opposed spins and no net moment, and the values are for another.", "This is the lowest state found from eight collinear starts. The list's distances and energies, per Pd, are from rougher runs with fewer k-points, on the structure relaxed from parallel spins. With the full k-points, and relaxed only where that promised a gain, the best other state lies 0.4 meV per Pd higher. The list leaves out further states, from +37 up.", "The Pd ions lie on a symmetry axis and, by a rough count from the net moment, may have their d level partly filled. Uniform strains that split it led to no clearly lower state, but no run started from a Jahn–Teller distortion that alternates from ion to ion. So r²SCAN could have missed a gap that needs such a distortion, or an order of the orbitals or charges.", "It is a half-metal, with its gap in the majority spin."]}}